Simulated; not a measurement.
{"formula": "Ca4Mg3H14", "space_group": "P-62m", "property": "Raman spectrum", "method": {"name": "harmonic modes at Γ, from force constants, Born charges and Raman tensors by perturbation theory in r²SCAN, with Placzek's formula for a powder's areas at 532 nm and 300 K, off resonance", "program": "The DFT code, with our own scripts for the modes, their symmetries and their areas", "known_error": "In our tests on 40 insulators, half of 110 measured Raman lines were met within 1.4%, and nine in ten within 7%; the line of largest area was the one that is measured strongest in 8 of 10 crystals (whose spectra we took from memory), and no efficiency was set against a measured one."}, "notes": ["Strongest means of largest area. Widths aren't calculated, and a narrow line may stand taller.", "Only a few kinds of bond are examined in naming a mode's motion, so it may also stretch others.", "Stability away from Γ wasn't calculated.", "The remaining notes are on the crystal's structure and ground state.", "The gap in r²SCAN is typically 20 to 30% too narrow, by our tests."], "structure": {"cell": {"a": 6.208, "c": 6.859}, "sites": [["Ca", "2c", "1/3", "2/3", 0], ["Ca", "2e", 0, 0, 0.2334], ["Mg", "3g", 0.4419, 0, 0.5], ["H", "2d", "1/3", "2/3", 0.5], ["H", "3f", 0.7372, 0, 0], ["H", "3g", 0.7691, 0, 0.5], ["H", "6i", 0.3883, 0, 0.2247]], "relaxed_in": "r²SCAN", "starting_structure": "a calculated one from the Materials Project"}, "values": {"lines_allowed_by_symmetry": 26, "strongest_line_cm-1": 1269, "strongest_line_percent_of_area": 53, "strongest_line_efficiency_1e-9_per_cm_per_sr": 150, "total_efficiency_1e-9_per_cm_per_sr": 280, "lines": [{"frequency_cm-1": 149, "symmetry": "A1′", "area_percent_of_strongest": 9, "kinetic_energy_and_motion": "Mg 96%"}, {"frequency_cm-1": 153, "symmetry": "E′", "area_percent_of_strongest": "<1", "kinetic_energy_and_motion": "Mg 55%, Ca 43%"}, {"frequency_cm-1": 167, "symmetry": "E″", "area_percent_of_strongest": "<1", "kinetic_energy_and_motion": "Ca 88%"}, {"frequency_cm-1": 205, "symmetry": "E′", "area_percent_of_strongest": 6, "kinetic_energy_and_motion": "Ca 74%, Mg 25%"}, {"frequency_cm-1": 218, "symmetry": "E′", "area_percent_of_strongest": "<1", "kinetic_energy_and_motion": "Ca 99%"}, {"frequency_cm-1": 235, "symmetry": "E′", "area_percent_of_strongest": 1, "kinetic_energy_and_motion": "Mg 80%"}, {"frequency_cm-1": 245, "symmetry": "E″", "area_percent_of_strongest": 1, "kinetic_energy_and_motion": "Mg 87%"}, {"frequency_cm-1": 290, "symmetry": "A1′", "area_percent_of_strongest": 1, "kinetic_energy_and_motion": "Ca 96%"}, {"frequency_cm-1": 557, "symmetry": "E′", "area_percent_of_strongest": 1, "kinetic_energy_and_motion": "H 92%"}, {"frequency_cm-1": 633, "symmetry": "E″", "area_percent_of_strongest": "<1", "kinetic_energy_and_motion": "H 99%"}, {"frequency_cm-1": 730, "symmetry": "E′", "area_percent_of_strongest": "<1", "kinetic_energy_and_motion": "H 99%"}, {"frequency_cm-1": 733, "symmetry": "E″", "area_percent_of_strongest": 17, "kinetic_energy_and_motion": "H 100%"}, {"frequency_cm-1": 753, "symmetry": "A1′", "area_percent_of_strongest": 6, "kinetic_energy_and_motion": "H 100%"}, {"frequency_cm-1": 784, "symmetry": "E′", "area_percent_of_strongest": 2, "kinetic_energy_and_motion": "H 98%"}, {"frequency_cm-1": 876, "symmetry": "E″", "area_percent_of_strongest": 5, "kinetic_energy_and_motion": "H 100%"}, {"frequency_cm-1": 910, "symmetry": "E′", "area_percent_of_strongest": "<1", "kinetic_energy_and_motion": "H 100%"}, {"frequency_cm-1": 975, "symmetry": "E′", "area_percent_of_strongest": 6, "kinetic_energy_and_motion": "H 99%"}, {"frequency_cm-1": 978, "symmetry": "E″", "area_percent_of_strongest": "<1", "kinetic_energy_and_motion": "H 100%"}, {"frequency_cm-1": 1016, "symmetry": "E′", "area_percent_of_strongest": 10, "kinetic_energy_and_motion": "H 99%; stretches Mg–H"}, {"frequency_cm-1": 1078, "symmetry": "A1′", "area_percent_of_strongest": 3, "kinetic_energy_and_motion": "H 100%"}, {"frequency_cm-1": 1138, "symmetry": "E″", "area_percent_of_strongest": "<1", "kinetic_energy_and_motion": "H 98%; stretches Mg–H"}, {"frequency_cm-1": 1162, "symmetry": "E′", "area_percent_of_strongest": 5, "kinetic_energy_and_motion": "H 100%; stretches Mg–H"}, {"frequency_cm-1": 1212, "symmetry": "A1′", "area_percent_of_strongest": "<1", "kinetic_energy_and_motion": "H 100%; stretches Mg–H"}, {"frequency_cm-1": 1269, "symmetry": "A1′", "area_percent_of_strongest": 100, "kinetic_energy_and_motion": "H 100%; stretches Mg–H"}, {"frequency_cm-1": 1504, "symmetry": "E′", "area_percent_of_strongest": 11, "kinetic_energy_and_motion": "H 99%; stretches Mg–H"}, {"frequency_cm-1": 1527, "symmetry": "E′", "area_percent_of_strongest": 1, "kinetic_energy_and_motion": "H 99%; stretches Mg–H"}], "optical_modes_by_where_symmetry_allows_them": {"Raman": "6A1′ + 7E″", "infrared": "7A2″", "Raman and infrared": "13E′", "neither Raman nor infrared": "3A1″ + 4A2′"}, "mean_electronic_permittivity": 4.02}, "ground_state": {"method": "r²SCAN", "program": "dft", "energy_above_hull_meV_per_atom": 1, "magnetic_order": "none"}, "notes_on_the_results": {"notes": ["In the vibration at 1269 cm⁻¹, with the largest move of an atom taken as 0.1 Å, the first-order changes of length include 0.00 to +0.10 Å for Mg–H (1.83 to 2.03 Å long, and changing most at 1.92) and −0.06 to +0.01 Å for Ca–H (2.29 to 2.46 Å long, and changing most at 2.46).", "For the three strongest lines, the sites with at least 15% of the kinetic energy are: H4 (91%) in the A1′ line at 1269 cm⁻¹; H4 (99%) in the E″ line at 733 cm⁻¹; H1 (92%) in the E′ line at 1504 cm⁻¹. An element's sites are numbered in the structure's order.", "Polar modes are given at their transverse frequencies, with only the Raman area that is scattered within about 15 cm⁻¹ of those. Their longitudinal and oblique waves scatter at other frequencies, up to 1540 cm⁻¹, and are left out of the lines, the total and the shares."]}, "run_times": {"this_property": ["r²SCAN DFPT Γ-point phonons, permittivity and Born charges with their ground state (21 atoms, 4×4×4 k-mesh, further k-points of its own for the field's response): 32 s on 16 vCPUs (AMD EPYC).", "r²SCAN DFPT Raman tensors and χ⁽²⁾ with their ground state (21 atoms, 3×3×3 k-mesh, 4×4×4 k-mesh for the density and further k-points of its own for the field's response): 94 s on 16 vCPUs (Intel Xeon).", "Together these used 34 vCPU-minutes."]}}